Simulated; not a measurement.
{"formula": "FeCo3", "space_group": "P2/m", "property": "Bader charges", "method": {"name": "r²SCAN, with Bader's analysis of the density", "program": "our DFT code", "known_error": "In our tests on over 100 crystals, our DFT code's and VASP's mean charges of an element differed by 0.01 e in the median, and by about 0.3 e at most, in perchlorates, where our DFT code's match a calculation with all the electrons."}, "notes": ["Sites are numbered by element in the order of the structure's list, and are given only where an element's atoms differ by 0.05 e or more.", "A Bader charge is not an oxidation state: in a salt it's usually smaller, and in an alloy it also counts how the atoms share the space.", "Our own script averages the atoms' charges, and gives any maximum of the density on a bond between two like atoms of a non-metal or metalloid to those atoms.", "Electrons between the atoms, as in an electride, count as an atom's unless the density has a maximum there.", "The remaining notes are on the crystal's structure and ground state.", "r²SCAN puts the magnetic metals Cr, Fe and Co too low in energy beside many of their compounds, so one that has been made can seem unstable, most of all where that element is among its competing phases.", "r²SCAN can give a metal moments that are too large, or that the real one lacks, and can choose the wrong order."], "structure": {"cell": {"a": 4.675, "b": 3.981, "c": 4.883, "beta": 100.05}, "sites": [["Fe", "2m", 0.2486, 0, 0.3722], ["Co", "1b", 0, 0.5, 0], ["Co", "1f", 0, 0.5, 0.5], ["Co", "2m", 0.2477, 0, 0.8733], ["Co", "2n", 0.4989, 0.5, 0.248]], "relaxed_in": "r²SCAN", "starting_structure": "a calculated one from the Alexandria database"}, "values": {"mean_charges_e": {"Fe": 0.23, "Co": -0.08}, "charges_of_unlike_sites_e": {"Co1": -0.02, "Co2": -0.11, "Co3": -0.09, "Co4": -0.07}, "mean_basin_volumes_Å3": {"Fe": 10.8, "Co": 11.3}}, "ground_state": {"method": "r²SCAN", "program": "our DFT code", "energy_above_hull_meV_per_atom": 23, "magnetic_order": "ferromagnetic"}, "run_times": {"this_property": ["Our DFT code, r²SCAN single point with Bader charges (8 atoms, 960 k-points, spin-polarised): 90 s on 16 vCPUs (Intel Xeon)."]}}